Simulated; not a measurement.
{"film": "Cu", "face": "Cu(111)", "precursor": "[CuCl]3", "co_reactants": ["CH3CH2I", "H2"], "about": "A calculated cycle of thermal atomic layer deposition (ALD), in growth on one face of the film itself, so it says nothing of nucleation on another material. Its values are calculated, and use a measurement only where they say so. The precursor and the process may never have been tried, and volatility wasn't calculated. * marks an adsorbed species, (g) a gas and (s) a solid. Formulas show which atoms are joined, and no multiple bonds.", "caveat": "In rev-vdW-DF2's tests of this slab with Cl, CO and an adatom, a finer k-mesh than the energies' moved an energy of adsorption by up to 0.02 eV (1.4%), a wider cell (where the site was the same) by 0.03 eV (2.2%), and more held layers by 0.04 eV (3.0%), where the percentages are of those energies' mean size.", "series": ["Thermal ALD on Cu(111) with CH3CH2I and then H2, in which the metal's precursor changes", "Thermal ALD on Cu(111) from [CuCl]3, in which the co-reactant changes", "Thermal ALD from [CuCl]3 and CH3CH2I and then H2, in which the film or its face changes"], "conditions": "[CuCl]3 at 10 Pa for 2 s, then CH3CH2I at 100 Pa for 10 s, then H2 at 100 Pa for 10 s, each followed by 5 s in vacuum. Single CuCl units are in equilibrium with larger molecules, which are taken to land as such units with no barrier.", "method": {"slab": "The slab was cut from the crystal at rev-vdW-DF2's lattice (a = 3.608 Å), and is 6.2 Å thick, with its lowest 50% of atoms held.", "dft": "Plane-wave PAW DFT in our DFT code. Each adsorbed fragment and each step was calculated alone on a slab about 11 to 14 Å wide. Learned potentials proposed poses and paths, and rev-vdW-DF2 gave the structures and the adsorbates' harmonic vibrations. r²SCAN+rVV10, optB88-vdW and RPBE are single points on those. optB88-vdW is close kin to rev-vdW-DF2, so their agreement shows little. RPBE has no dispersion, and can leave a molecule unbound on those structures, which acts as a false barrier to its landing, so its kinetics means little for bulky precursors.", "network": "The steps were listed by rule: the loss of each ligand, the scissions of small fragments, chosen transfers of H and of ligands, and the ways to volatile products. A step outside that list may be faster. A metal complex or silane that any of our cycles doses is taken only in the pose in which it lands, even where a step makes it on the face. Some have a form that is lower by 0.2 to about 2 eV, so such a step can be far too slow. A larger ligand breaks down only by the one or two routes that a rough search with the learned potential PET-MAD found easiest, and takes H in one order. That choice matters: for one Ru precursor, adding other cycles' carbon fragments cut the growth 7 to 600 times, and the precursor's own deposition thousands of times.", "rates": "Harmonic transition-state theory, on the adsorbates' own modes less a saddle's lowest, with those under 50 cm⁻¹ raised to that, and ideal gases with their full entropy. There's no tunnelling, and equivalent paths count once. Diffusion and a molecule's landing in its adsorbed state are assumed to have no barrier. An atom joins or leaves a solid, with no barrier, as a bare adatom. On a flat face a lone one usually lies well above the solid, so the last ligand may leave more easily at a real step or island. A metal atom can also do so with one of the face's O, as at a kink, and in a further run with one halogen. Either can give etching, which may or may not be real. Where DFT's layers of a compound film's own elements, or of Al or Zn, gather into islands, atoms also pass straight between those and the solids, which can speed etching as well as growth, though a step's values are a lone adatom's. Other atoms first have to leave theirs.", "simulation": "Our own mean-field rate equations, with 15 sites a nm² and nothing fitted to measurements, ran from the clean face for up to 100 cycles. Residues can go on building up for thousands, so even a growth that isn't marked as still changing may later fall, or stop. By-products never return, one with a metal, Si or B but no C or H leaves no faster than its vapour pressure in that functional allows (where it isn't also a reactant, and the calculated solids and 100 Pa of O2 can make it up; RPBE's is often many powers of ten above the others', and can give false etching), and the face keeps its structure. In a cycle, residues stay on top and block the face, and a solid that their chemical potentials favour is only noted. The precursor was also run by itself, on the steps that all its cycles on this face share, and once more with its metal's carbides, nitrides, oxides and phosphides free to grow and one atomic layer of the film within reach. Any carbon of its own can also become graphite, with no barrier, in a third such run, and in no other. In those three its own O, and its N except on a nitride, are crowded as its other fragments are. No other solid has a surface of its own, so the model can miss the growth of an oxide that ends a real window. The cycles ended sooner only where they repeated exactly, or were very slow to integrate. Any others are marked as still changing if their deposit varied by over 5% plus 0.005 atoms a nm² in the last 30, unless they swing. A swing's mean can depend on the time steps. Bare foreign adatoms that are under 1e-20 a site name no solid, unless the face also holds islands of them, or bare carbon chains.", "crowding": "A fragment's binding weakens as in DFT's layers of it, or of one with the same two or more atoms other than H, and steeply beyond the densest, which a small cell can make too sharp for a large ligand. Any other, and NH3, is raised by the layer's spreading pressure times its van der Waals footprint, and if it's volatile by at most its binding. Any attraction in DFT's layers is left out, unless single atoms gather into islands. A gas with a calculated vapour pressure counts as volatile above 1e-4 Pa, a sharp switch that can itself start or stop the growth. Only this cycle's own layers lend their curves, so another cycle on this face may crowd the same fragment differently. A molecule that may lie on top of the layer takes almost no room, so one that evaporates slowly can pile up past a layer. A metal complex's saddle is raised as its reactants are, and any other by the mean of its two sides. There are no hydrogen bonds between unlike species, so NH3 and H2O are hindered too much. In 5678 of our rev-vdW-DF2 calculations of a fragment or a saddle in a layer of another, made after this rule was chosen, the mean rise was 0.52 eV, and 0.80 eV by this rule, whose mean error was 0.50 eV (77% of the rises' mean size). 40% of those layers were of O, CO, Cl or F, and 75% on pure metals. A full layer can jam, since a step's products need their whole size in it, which can give a false lack of growth. Growth can be very sensitive to those sizes: making one residue 7% smaller cut one cycle's a hundredfold, and giving fragments that differ only in H their own sizes, in place of one, moved some onsets by over 200 K, in several functionals alike. The model also assumes that H crowds only H, that bare metal atoms crowd only each other, that a co-reactant's own O, N, halogen, Si, B, Al or Zn species crowd only each other (but for O beside a halide or oxide precursor), and that all the rest crowd each other. In DFT's layers those groups do crowd each other. The assumption stands in for a real layer's defects and for reactions on top of it, so the groups' amounts can add up to more than a real face holds. One further run has a single group. Where a layer was calculated in two cells, and its lone fragment binds more strongly in the wider one than in the narrower, that gain is left out, as is any smaller repulsion."}, "checks_against_measurements": ["This model missed our pass mark against published processes (70% of each outcome right, and temperatures within 50 K, better than guessing their median and 75% in order). So did an earlier version, whose cases guided its changes. It ran at its own doses, on flat faces, and is fitted to no case, but wasn't built blind to any. Growth counted, self-limited or not, at any temperature that the paper tried, unless one foreign solid stayed favoured. The figures are rev-vdW-DF2's. Its new cases are too few for a pass. Of 6 processes that grew the metal, it grew it in 3, but all of those are just old cases with one more dose. In 6 that grew an oxide or a nitride, it grew no metal, but nothing else either. For 7 precursors, its temperatures of decomposition were a mean 219 K from the published ones (42% of the absolute temperature; +162 K with its sign), or 120 K (23%; +40 K) if their carbon can become graphite, against 85 K for guessing their median. Many of the published ones are only upper bounds, and one is disputed. On the old cases, which are no test of the changes, it grew the metal in 19 of the 24 that did (RPBE in 4, and rev-vdW-DF2 in 2 if every adsorbate crowds every other), and wrongly in 3 of the 11 that didn't. It was off by 78 K (16%; +58 K) in 18 lowest reported temperatures of growth, against 47 K for guessing, and by 267 K (50%; +255 K) in 8 of decomposition, or 126 K (24%; +37 K) with graphite, against 86 K. Temperatures outside 50 to 650 °C count as those ends, and without graphite 9 of the 15 precursors didn't decompose below 650 °C. Most of the processes that grew the metal burn the ligands of Ru, Rh or Ir, and none confirms the model's growth from a chloride, or of a silicide or an aluminide.", "The model also missed our pass mark on published processes for Co, Cu, Ni, Pt, W and four nitrides, with no silicide or aluminide among them. They were listed beforehand, but the model was then changed after runs on closely related cycles, and a few weren't calculated. In rev-vdW-DF2 it grew the metal in 13 of 15 that did (7 if every adsorbate crowds every other, and 4 in RPBE), though two of those were only a Cu precursor's own decomposition. The count stayed at 13 until more of nitrogen's steps were added, which made it 14, but that came after these results had been seen, so the gain is no test. It grew the metal in just 2 of 12 more that had been set aside as poorer tests. It grew a conducting nitride in 2 of 10 that did, and only from 450 °C. Of 28 that gave an oxide, another nitride or nothing, it wrongly grew the conductor in 11 (4 with that crowding), and nothing in 14. With O₂ or O₃ as the only co-reactant, all 12 processes of Co, Cu, Ni and W really gave oxides, but it gave the metal in 7. It was off by a mean 122 K (23% of the absolute temperature; +89 K with its sign) in 11 lowest reported temperatures of growth, most of all on the nitrides, against 79 K for guessing their median. In 11 temperatures of decomposition, many only bounds and none on Cu or Ni, it was off by 264 K (51%; +264 K), or 135 K (26%; +84 K) with graphite, against 66 K. Those figures count as 650 °C the 2 that didn't grow below that, and the 7 that didn't decompose (1 with graphite).", "Against the tabulated enthalpies of 26 whole reactions of 12 precursors (halides, carbonyls and RuO₄), for each molecule of precursor, the mean absolute error was 1.57 eV (47% of the mean size) in rev-vdW-DF2, 1.59 (47%) in r²SCAN+rVV10, 1.94 (57%) in optB88-vdW and 1.76 (52%) in RPBE. Every one was too far uphill in every method, so the methods' spread doesn't show this error. VASP repeated three of them in all but RPBE, and was a further 0.05 to 0.36 eV uphill (2% to 13% of the error). In rev-vdW-DF2, 93 differences between them of over 0.3 eV (5.1 on average) were 15% off, and 95% had the right sign. So rev-vdW-DF2 missed our pass mark (0.5 eV and 15%). For 3 that burn two precursors' ligands, the mean absolute error was 5.53 eV (8.9% of the mean size) in rev-vdW-DF2, 4.46 (7.1%) in r²SCAN+rVV10, 5.67 (9.1%) in optB88-vdW and 4.88 (7.8%) in RPBE. So rev-vdW-DF2 missed our pass mark (the same).", "Against 15 barriers of small molecules on Ru, Rh, Ir and NiAl, derived from measurements (three are those of functionals that match molecular beams, one of them RPBE), the mean absolute error was 0.41 eV (46% of the mean size) in rev-vdW-DF2, 0.50 (55%) in r²SCAN+rVV10, 0.35 (39%) in optB88-vdW and 0.16 (18%) in RPBE. On average rev-vdW-DF2 put the 7 from the gas 0.56 eV (77%) too low, the 5 splittings on the surface 0.29 eV (31%) too low and the 3 recombinations 0.28 eV (22%) too high. In rev-vdW-DF2, 29 differences between them of over 0.2 eV (0.87 on average) were 58% off, and 86% had the right sign. So rev-vdW-DF2 missed our pass mark (0.2 eV and 25%, with differences under 50% off and 85% right in sign). RPBE met it. Trends between faces are barely tested. No measured case had a halogen, a precursor or a large ligand, or was on Mo or a silicide.", "Against 9 binding energies of H, O and small molecules on Ru, Rh and Ir, derived from measurements, the mean absolute error was 0.33 eV (29% of the mean size) in rev-vdW-DF2, 0.49 (43%) in r²SCAN+rVV10, 0.33 (29%) in optB88-vdW and 0.29 (25%) in RPBE. In rev-vdW-DF2, all of them were too strong. RPBE's error is mostly that of NH₃ and two alkanes, which it binds too weakly or not at all. In rev-vdW-DF2, 7 differences between them of over 0.2 eV (0.61 on average) were 25% off, and 100% had the right sign. So rev-vdW-DF2 missed our pass mark (0.2 eV and 25%, with differences under 50% off and 85% right in sign). Trends between faces are barely tested. No measured case had a halogen, a precursor or a large ligand, or was on Mo or a compound."], "this_network": {"fragments": 32, "steps": {"with a saddle": 36, "with an estimated top": 5, "dropped, since a fragment of theirs falls apart by itself": 2}, "layers": 8}, "how_steps_are_given": "Each functional's list is the reaction energy and the barrier (electronic, in eV), and log10 of the rate constant per second at 200, 300 and 400 °C. All are for the bare face, and count from reactants that lie apart, so crowding changes them. A rate is the constant times each reactant's coverage, and a landing's is for one site at its dose's pressure. The bonds and the prefactor are rev-vdW-DF2's, and the prefactor goes with the electronic barrier at 300 °C. The lists of fastest steps rank only scissions, chosen transfers and desorption, and not additions or most other reverse steps, which may be faster.", "cycle": {"simulation": "rev-vdW-DF2's at 275 °C", "outcome": "self-limited growth", "its last cycle's balance for each Cu atom, to two figures, without traces but with side reactions, which an endless supply of gas can make huge": "0.13 [CuCl]3(g) + 0.15 [CuCl]4(g) + 0.5 H2(g) → Cu(s) + HCl(g)", "route": "One closed route along that cycle's net flows, for one unit of Cu. Others run beside it, so its net reaction needn't be the balance. On balance this route takes up no CH3CH2I.", "net": {"reaction": "1/4 [CuCl]4(g) + 1/2 H2(g) → Cu(s) + HCl(g)", "electronic energy, and free energy at 200, 300 and 400 °C with each gas at 1 bar, in eV": {"rev-vdW-DF2": [-0.13, -0.24, -0.27, -0.29], "r²SCAN+rVV10": [-0.23, -0.34, -0.36, -0.38], "optB88-vdW": [-0.07, -0.18, -0.2, -0.22], "RPBE": [0.07, -0.04, -0.06, -0.08]}, "agreement": "The functionals agree on the sign at 300 °C, where they differ by up to 0.30 eV, or 135% of its mean size.", "by_other_methods": {"about": "Enthalpy at 298 K, partly from measurement. The gases and the solid's free atoms are in each method, in Gaussians, with rev-vdW-DF2's vibrations. The atoms condense by their elements' measured enthalpies of sublimation (CRC Handbook, 2000), and a compound forms from its elements in rev-vdW-DF2. It has no spin–orbit coupling, whose lowering of a heavy atom would put deposition further downhill. No rate or simulation uses it. Against the tabulated enthalpies of 12 reductions of gaseous halides and oxides by H₂, the mean absolute error was 0.46 eV (20% of the mean size) in ωB97M-V, 0.55 (23%) in ωB97M(2) and 0.35 (15%) in CCSD(T). So ωB97M-V missed our pass mark (0.5 eV and 15%). On the 26 reactions by which the slabs' methods were checked, the mean absolute error was 0.72 eV (21% of the mean size) in ωB97M-V, 0.85 (25%) in ωB97M(2) and 0.32 (9.4%) in CCSD(T). On the 3 that burn ligands, the mean absolute error was 1.68 eV (2.7% of the mean size) in ωB97M-V, 1.68 (2.7%) in ωB97M(2) and 0.32 (2.1%) in CCSD(T) (on the 1 that gave a value). No scored case had Rh or Ir.", "enthalpy_at_25_°C_eV": {"CCSD(T)": 0.22, "ωB97M-V": 0.03, "ωB97M(2)": 0.22}}}, "doses": [{"dose": "[CuCl]3", "sum": "1/4 [CuCl]4(g) → Cu(s) + Cl*", "steps": [{"step": "[CuCl]4(g) → 4 CuCl*", "times": "1/4", "rev-vdW-DF2": [-1.95, 0.0, 3.5, 3.3, 3.1], "r²SCAN+rVV10": [-2.77, 0.0, 3.6, 3.4, 3.2], "optB88-vdW": [-2.06, 0.0, 3.5, 3.4, 3.1], "RPBE": [0.03, 0.03, -1.7, -1.7, -1.8]}, {"step": "CuCl* → Cu* + Cl*", "rev-vdW-DF2": [0.05, 0.18, 10.5, 10.8, 11.1], "r²SCAN+rVV10": [0.04, 0.18, 10.4, 10.8, 11.0], "optB88-vdW": [0.07, 0.19, 10.4, 10.8, 11.0], "RPBE": [0.14, 0.25, 9.7, 10.2, 10.5], "bonds_at_the_saddle": "Cu–Cl 3.08 Å", "log10_prefactor": 12.4}, {"step": "Cu* → Cu(s)", "reaction_energy_eV": {"rev-vdW-DF2": -0.81, "r²SCAN+rVV10": -0.97, "optB88-vdW": -0.76, "RPBE": -0.7}}]}, {"dose": "H2", "sum": "1/2 H2(g) + Cl* → HCl(g)", "steps": [{"step": "H2(g) → H2*", "times": "1/2", "rev-vdW-DF2": [-0.04, 0.0, 5.8, 5.7, 5.7], "r²SCAN+rVV10": [-0.05, 0.0, 5.8, 5.7, 5.7], "optB88-vdW": [-0.05, 0.0, 5.8, 5.7, 5.7], "RPBE": [0.02, 0.02, 5.8, 5.7, 5.7]}, {"step": "H2* → 2 H*", "times": "1/2", "rev-vdW-DF2": [-0.37, 0.55, 4.8, 5.6, 6.2], "r²SCAN+rVV10": [-0.67, 0.33, 7.1, 7.5, 7.7], "optB88-vdW": [-0.27, 0.67, 3.5, 4.6, 5.3], "RPBE": [-0.19, 0.75, 2.7, 3.9, 4.7], "bonds_at_the_saddle": "H–H 1.00 Å", "log10_prefactor": 10.4}, {"step": "Cl* + H* → HCl*", "rev-vdW-DF2": [1.12, 1.33, 0.5, 2.9, 4.6], "r²SCAN+rVV10": [1.51, 1.6, -2.3, 0.6, 2.6], "optB88-vdW": [1.08, 1.33, 0.6, 3.0, 4.6], "RPBE": [0.76, 1.2, 2.0, 4.1, 5.7], "bonds_at_the_saddle": "Cl–H 1.61 Å", "log10_prefactor": 14.7}, {"step": "HCl* → HCl(g)", "rev-vdW-DF2": [0.19, 0.19, 11.7, 11.9, 12.0], "r²SCAN+rVV10": [0.25, 0.25, 11.0, 11.4, 11.6], "optB88-vdW": [0.22, 0.22, 11.3, 11.6, 11.8], "RPBE": [-0.05, 0.0, 13.0, 13.1, 13.1], "log10_prefactor": 13.5}]}]}, "competing_reactions": {"fastest_steps_of_each_reactant_and_ligand": {"CuCl*": [{"step": "CuCl* → Cu* + Cl*", "values": "as above"}, {"step": "CuCl* + H* → Cu* + HCl*", "note": "Its top isn't a converged saddle, but is held where a learned potential's was.", "rev-vdW-DF2": [1.18, 1.18, 1.7, 4.0, 5.6], "r²SCAN+rVV10": [1.54, 1.54, -1.8, 1.1, 3.2], "optB88-vdW": [1.15, 1.16, 2.0, 4.2, 5.8], "RPBE": [0.9, 1.0, 3.7, 5.6, 7.0], "log10_prefactor": 14.4}, {"step": "CuCl* → CuCl(g)", "rev-vdW-DF2": [2.44, 2.44, -9.7, -5.3, -2.2], "r²SCAN+rVV10": [2.93, 2.93, -14.9, -9.6, -5.9], "optB88-vdW": [2.47, 2.47, -9.9, -5.5, -2.4], "RPBE": [1.69, 1.69, -1.7, 1.3, 3.4], "log10_prefactor": 16.2}], "CH3CH2I*": [{"step": "CH3CH2I* → C2H5* + I*", "rev-vdW-DF2": [-0.65, 10.0, 10.6, 11.1], "r²SCAN+rVV10": [-0.97, 0.17, 13.0, 13.1, 13.1], "optB88-vdW": [-0.62, 0.43, 10.3, 10.9, 11.3], "RPBE": [-0.43, 0.51, 9.5, 10.2, 10.8], "bonds_at_the_saddle": "C–I 3.60 Å", "log10_prefactor": 14.7}, {"step": "CH3CH2I* → CH3CH2I(g)", "rev-vdW-DF2": [0.67, 0.67, 9.4, 10.5, 11.2], "r²SCAN+rVV10": [0.88, 0.88, 7.2, 8.7, 9.7], "optB88-vdW": [0.72, 0.72, 8.9, 10.1, 10.9], "RPBE": [-0.15, 0.0, 13.0, 13.1, 13.1], "log10_prefactor": 16.4}, {"step": "CH3CH2I* → CH3CHI* + H*", "rev-vdW-DF2": [0.69, 1.5, -1.7, 0.8, 2.5], "r²SCAN+rVV10": [0.49, 1.41, -0.8, 1.5, 3.2], "optB88-vdW": [0.74, 1.59, -2.7, 0.0, 1.8], "RPBE": [0.98, 1.81, -5.0, -2.0, 0.2], "bonds_at_the_saddle": "C–H 1.63 Å", "log10_prefactor": 14.0}], "H2*": [{"step": "H2* → H2(g)", "rev-vdW-DF2": [0.04, 0.04, 11.2, 11.1, 11.0], "r²SCAN+rVV10": [0.05, 0.05, 11.1, 11.1, 11.0], "optB88-vdW": [0.05, 0.05, 11.1, 11.0, 11.0], "RPBE": [-0.02, 0.0, 11.9, 11.6, 11.5], "log10_prefactor": 11.4}, {"step": "H2* → 2 H*", "values": "as above"}, {"step": "H2* + Cl* → HCl* + H*", "rev-vdW-DF2": [0.75, 1.03, -0.1, 1.6, 2.8], "r²SCAN+rVV10": [0.83, 1.03, 0.0, 1.7, 2.9], "optB88-vdW": [0.81, 1.11, -0.9, 1.0, 2.2], "RPBE": [0.57, 1.09, -0.7, 1.1, 2.3], "bonds_at_the_saddle": "H–H 1.08 Å, H–Cl 1.59 Å", "log10_prefactor": 10.7}]}, "the_precursor_alone": {"about": "One dose and purge of the precursor on the clean face at 400 °C, in rev-vdW-DF2's simulation.", "gases_given_off_less_taken_up_per_nm2": {"[CuCl]3(g)": -1.6, "[CuCl]4(g)": -0.59, "CuCl(g)": -0.21}, "left_on_each_nm2": {"Cl*": 7.4}, "one_of_its_routes": "[CuCl]3(g) → 3 Cu(s) + 3 Cl*", "steps": [{"step": "[CuCl]3(g) → 3 CuCl*", "rev-vdW-DF2": [-1.77, 0.0, 2.9, 3.3, 3.4], "r²SCAN+rVV10": [-2.42, 0.0, 2.6, 3.0, 3.3], "optB88-vdW": [-1.87, 0.0, 2.8, 3.2, 3.4], "RPBE": [-0.22, 0.0, 2.0, 2.0, 2.0]}, {"step": "CuCl* → Cu* + Cl*", "times": "3", "values": "as above"}, {"step": "Cu* → Cu(s)", "times": "3", "values": "as above"}]}, "by_thermodynamics": {"about": "Each reactant's most favourable overall reaction by itself or with the film, whatever its rate, among the calculated solids and this network's gases, by rev-vdW-DF2's free energy at 300 °C.", "[CuCl]3": {"reaction": "[CuCl]4(g) → 4 CuCl(s)", "electronic energy, and free energy at 200, 300 and 400 °C with each gas at 1 bar, in eV": {"rev-vdW-DF2": [-1.08, -0.29, -0.14, 0.01], "r²SCAN+rVV10": [-1.72, -0.92, -0.77, -0.62], "optB88-vdW": [-1.43, -0.63, -0.48, -0.33], "RPBE": [1.23, 2.03, 2.17, 2.32]}, "agreement": "The functionals disagree on the sign at 300 °C, where they differ by up to 2.94 eV, or 330% of its mean size."}, "CH3CH2I": {"reaction": "Cu(s) + CH3CH2I(g) → CuI(s) + 3/4 C(s) + 5/4 CH4(g)", "electronic energy, and free energy at 200, 300 and 400 °C with each gas at 1 bar, in eV": {"rev-vdW-DF2": [-1.14, -1.24, -1.25, -1.26], "r²SCAN+rVV10": [-1.24, -1.33, -1.35, -1.36], "optB88-vdW": [-1.25, -1.35, -1.36, -1.37], "RPBE": [-0.77, -0.87, -0.88, -0.89]}, "agreement": "The functionals agree on the sign at 300 °C, where they differ by up to 0.48 eV, or 40% of its mean size."}, "H2": "none"}, "decomposition_in_the_gas": {"method": "Single points in Gaussian bases in our DFT code, on PBE0-D3(BJ) structures, for the single steps that a search with the learned potential OrbMol-v2 found likeliest. Saddles have transition-state theory's rates, and bonds that break without one a ceiling, from rejoining at every collision. The rates are for 10 Pa of the vapour in 100 Pa of N2, and are forward ones alone, so less is lost where the products rejoin. Surfaces, chains and routes of several steps aren't counted, and can be far faster. Against 5 measured rates of silanes' and aluminium alkyls' eliminations at high pressure, the rates were off by a mean factor of 18.1 in ωB97M-V, 19.8 in PBE0-D3(BJ) and 86.0 in r²SCAN-D4. As free-energy barriers, in ωB97M-V, 8 differences between them of over 0.2 eV (0.68 on average) were 29% off, and 100% had the right sign. So ωB97M-V missed our pass mark (tenfold, with differences under 50% off and 85% right in sign). No transition metal's rate was checked, nor the slowing at low pressure. These rates aren't in the simulation.", "[CuCl]3": {"fastest_at_400_°C": "CuCl → Cu + Cl", "doubts": ["These are the rates of the route through single CuCl alone, and neither the vapour's rate nor a ceiling on it: at 300 °C it's mostly oligomers, which may decompose far faster by themselves."], "log10 of the calculated channels' forward rate per second at 200, 300 and 400 °C": {"ωB97M-V": [-45.8, -35.2, -27.9], "PBE0-D3(BJ)": [-34.2, -27.0], "r²SCAN-D4": [-48.6, -37.5, -29.8], "ωB97M(2)": [-47.5, -36.6, -29.0]}, "notes_on_the_results": {"doubts": ["The splitting of Cu2Cl2 or Cu3Cl3 or Cu4Cl4 isn't counted as decomposition. In ωB97M-V, under 0.1% of the formula units in 10 Pa are single CuCl at 100 °C, and under 0.1% at 400 °C. The total lacks their reactions with each other, and the oligomers' own channels."]}}, "CH3CH2I": {"fastest_at_400_°C": "CH3CH2I → C2H5 + I", "log10 of a ceiling on the calculated channels' forward rate per second at 200, 300 and 400 °C": {"ωB97M-V": [-9.1, -5.1, -2.4], "PBE0-D3(BJ)": [-9.4, -5.3, -2.5], "r²SCAN-D4": [-8.0, -4.2, -1.5], "ωB97M(2)": [-10.2, -6.0, -3.1], "CCSD(T)": [-10.0, -5.8, -3.0]}}, "H2": {"fastest_at_400_°C": "H2 → 2 H", "log10 of a ceiling on the calculated channels' forward rate per second at 200, 300 and 400 °C": {"ωB97M-V": [-39.8, -31.6, -25.8], "PBE0-D3(BJ)": [-38.0, -30.1, -24.5], "r²SCAN-D4": [-39.4, -31.3, -25.6], "ωB97M(2)": [-39.8, -31.6, -25.8], "CCSD(T)": [-40.2, -31.9, -26.1]}}}}, "simulated_growth": {"about": "Simulated every 25 °C. Growth is the metal's atoms a nm² in the last cycle, and counts from 0.15. It's unlimited, as in chemical vapour deposition, if it's over 30 or if a dose of the precursor by itself still deposits over a quarter as much after 200 to 1,900 s of it, on the shared steps, which lack any traps or routes that this cycle's add. That deposit may then still be changing, by tenfold or more. What one reactant deposits otherwise is named at about that share, and etching is a net loss of the metal. Such rates assume an endless supply of gas. Self-limited growth needn't be saturated, since the cycle may clear the residues that stop a reactant by itself. A window is where growth is self-limited, the metal's share of the deposit is within 9 at.% of the film's, the precursor doesn't go on depositing with its residues, and no foreign solid is named. One is named only if it's favoured at the end of every dose (in unlimited growth, of the precursor's), among the elements and the incomplete set of compounds, nearly all binary, that were calculated. The face also has to hold over one atom a nm² of each of its foreign elements, even if only in whole ligands, so a solid may be favoured within a window too. Of several, the one that gains most for each of its atoms is named, though another may be more stable. Wherever growth passed those tests as self-limited, up to five cycles were also run with the precursor's dose 100 times as long, and likewise with that of any co-reactant with Al or Zn. The precursor's part of a deposit is its metal, and that co-reactant's is all the rest. Unless that part was then under 4.5 atoms a nm², or under 7.5 times the usual growth, whole runs followed with the dose 10 and 100 times as long, and one that swings gives its mean. A rise from one length to the next is steep if each usual dose's length adds over 0.15 atoms a nm², and over a quarter of the usual growth. Growth doesn't count as self-limited where that part passes 45 atoms a nm² (80 for the precursor on a metal, with a co-reactant of Si or B, or with one of Al or Zn where the precursor alone deposits under 0.15) with or after a steep rise, even if it then levels off. Where the hundredfold dose gave under 45, but over 13.5 and over 22.5 times the usual growth, a dose 1,000 times as long was run too, which counts only if its own rise is steep. All those runs start from the clean face, which a longer dose can poison sooner, so a rise can be missed. The amounts are given up to 400 °C, and not for the further runs. All four functionals put every checked deposition from a halide, a carbonyl or RuO4 too far uphill, by about half of its enthalpy's mean size, so a lack of growth, or etching, may be false even where they agree.", "doubt": "For this halide the functionals may err downhill. rev-vdW-DF2's enthalpy of 1/4 [CuCl]4(g) → Cu(s) + 1/2 Cl2(g) at 25 °C is 0.72 eV, 28% under ωB97M-V's 1.00 (which uses the metal's measured sublimation), and optB88-vdW's is near it. So their growth, above all by the precursor alone, may be false or begin too cold. In rev-vdW-DF2 CuCl's dose is over 10,000 times its vapour pressure at 50 °C, so it would probably just condense there. The model doesn't let it, so any growth there may be false. Up to 400 °C the film is etched as CuI in only some functionals (375 to 400 °C in RPBE), so that may be their error. At 375 °C that gas's vapour pressure is about 1e-5 Pa in rev-vdW-DF2, 1e-8 Pa in r²SCAN+rVV10, 1e-5 Pa in optB88-vdW and 1e2 Pa in RPBE.", "rev-vdW-DF2": {"outcomes": {"50 to 125 °C": "no growth of Cu", "150 to 475 °C": "self-limited growth", "500 to 650 °C": "etching"}, "°C": [100, 150, 200, 250, 300, 350, 400], "Cu in a cycle": [0.029, 0.44, 1.6, 4.9, 7.2, 7.3, 7.3], "Cu from the precursor alone": [0, 0, 0, 0, 0, 0, 0.013], "at_125_°C_where_the_cycles_give_no_growth": {"left_on_each_nm2": {"Cl*": 7.0, "I*": 5.1}, "most_limiting_step": "Cl* + H* → HCl*, in the dose and purge of H2. Its barrier on the bare face is 1.33 eV. Made ten times faster both ways, it raises the growth a few cycles later from 0.14 to 0.55, the most of 4 tried that pile up no residue. Over the last 20 of 200 more cycles the mean growth is 0.55 with that haste, and 0.14 without."}}, "r²SCAN+rVV10": {"outcomes": {"50 to 150 °C": "no growth of Cu", "175 to 550 °C": "self-limited growth", "575 °C": "growth; the deposit rises steeply with a longer dose of [CuCl]3, to several layers", "600 to 650 °C": "etching"}, "°C": [100, 150, 200, 250, 300, 350, 400], "Cu in a cycle": [0, 0.1, 0.73, 1.9, 3.8, 7.1, 7.5], "Cu from the precursor alone": [0, 0, 0, 0, 0, 0, 0], "at_150_°C_where_the_cycles_give_no_growth": {"left_on_each_nm2": {"Cl*": 7.3, "I*": 5.8}, "most_limiting_step": "Cl* + H* → HCl*, in the dose and purge of H2. Its barrier on the bare face is 1.60 eV. Made ten times faster both ways, it raises the growth a few cycles later from 0.1 to 0.48, the most of 4 tried that pile up no residue. Over the last 20 of 200 more cycles the mean growth is 0.48 with that haste, and 0.1 without."}}, "optB88-vdW": {"outcomes": {"50 to 125 °C": "no growth of Cu", "150 to 475 °C": "self-limited growth", "500 to 650 °C": "etching"}, "°C": [100, 150, 200, 250, 300, 350, 400], "Cu in a cycle": [0.0095, 0.18, 0.97, 3.1, 7.4, 7.4, 7.4], "Cu from the precursor alone": [0, 0, 0, 0, 0, 0, 0], "at_125_°C_where_the_cycles_give_no_growth": {"left_on_each_nm2": {"Cl*": 7.3, "I*": 5.4}, "most_limiting_step": "Cl* + H* → HCl*, in the dose and purge of H2. Its barrier on the bare face is 1.33 eV. Made ten times faster both ways, it raises the growth a few cycles later from 0.045 to 0.21, the most of 4 tried that pile up no residue. Over the last 20 of 200 more cycles the mean growth is 0.21 with that haste, and 0.044 without."}}, "RPBE": {"outcomes": {"50 to 200 °C": "no growth of Cu", "225 to 350 °C": "self-limited growth", "375 to 650 °C": "etching"}, "°C": [100, 150, 200, 250, 300, 350, 400], "Cu in a cycle": [0, 0.015, 0.12, 0.62, 2.2, 0.19, -1.3], "Cu from the precursor alone": [0, 0, 0, -0.013, 0, 0, 0], "at_200_°C_where_the_cycles_give_no_growth": {"left_on_each_nm2": {"Cl*": 4.6, "I*": 0.22}, "most_limiting_step": "H2* → 2 H*, in the dose and purge of H2. Its barrier on the bare face is 0.75 eV. Made ten times faster both ways, it raises the growth a few cycles later from 0.12 to 0.5, the most of 4 tried that pile up no residue. Over the last 20 of 200 more cycles the mean growth is 0.5 with that haste, and 0.12 without."}}, "rev-vdW-DF2, if every adsorbate crowds every other": {"50 to 175 °C": "no growth of Cu", "200 to 225 °C": "self-limited growth", "250 to 300 °C": "no growth of Cu", "325 to 550 °C": "self-limited growth", "575 °C": "unlimited growth", "600 to 650 °C": "etching"}, "rev-vdW-DF2, if a metal atom can join or leave the film with one halogen, as at a kink": {"50 to 125 °C": "no growth of Cu", "150 to 475 °C": "self-limited growth", "500 to 650 °C": "etching"}}, "one_simulated_cycle": {"about": "Cycle 7 of rev-vdW-DF2's simulation at 275 °C, on each nm². Only the largest amounts are given.", "doses": [{"dose": "[CuCl]3", "gases_given_off_less_taken_up": {"[CuCl]4(g)": -1.0, "[CuCl]3(g)": -0.91}, "left_after_its_purge": {"Cl*": 7.2, "I*": 4.9}}, {"dose": "CH3CH2I", "gases_given_off_less_taken_up": {"CH3CH2I(g)": -0.19, "C2H4(g)": 0.19, "HCl(g)": 0.19}, "left_after_its_purge": {"Cl*": 7.0, "I*": 5.1}}, {"dose": "H2", "gases_given_off_less_taken_up": {"HCl(g)": 6.7, "H2(g)": -3.4, "HI(g)": 0.19}, "left_after_its_purge": {"I*": 4.9, "Cl*": 0.35}}]}, "simulated_window_up_to_400_°C": {"rev-vdW-DF2": "150 to 400 °C", "r²SCAN+rVV10": "175 to 400 °C", "optB88-vdW": "150 to 400 °C", "RPBE": "225 to 350 °C", "agreement": "All have one, and share 225 to 350 °C.", "rev-vdW-DF2, if every adsorbate crowds every other": "200 to 225 and 325 to 400 °C", "rev-vdW-DF2, if a metal atom can join or leave the film with one halogen, as at a kink": "150 to 400 °C"}}